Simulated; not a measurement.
{"material": "amorphous SiO₂/largely crystalline HfO₂ with an oxide layer of 50% Ga and 50% Zr", "family": "dipole layers between amorphous silica and largely crystalline hafnia", "design": {"dopant": "Zr", "codopant": "Ga", "share": 50}, "added_cations_1e14_per_cm2": {"Ga": 3.63, "Zr": 3.63}, "method": "Learned potentials made this structure. NEP89 quenched the two films, and PET-MAD relaxed them, and then, with every mass set to 25 u, melted the middle of the stack at 5000 K, held it at 3200 K for 4.5 ps, cooled it to 1400 K in 9 ps and then to 100 K, and relaxed it. r²SCAN at 500 eV (PAW, Γ point, dipole correction) then relaxed it for up to 12 steps, towards 0.12 eV/Å. Atoms tagged 0 stayed where the potentials put them, and those tagged 2 moved as one body. The undoped stacks' and crystalline oxides' values were calculated beforehand in the DFT code, with the same PAW files. A threshold shift is the vacuum step of a blank, which is the same stack with a layer of HfO₂, less this stack's.", "check_against_measurements": "This method missed its check: for six elements, differences between mean shifts were 0.32 V off, where 0.25 was allowed and predicting no change gives 0.44. That supports a large change's direction, and not its size. The other quantities are unchecked. No measured shift was compared for Ga. No measured shift was compared for Zr.", "limits": "There is no silicon channel, gate metal or fixed charge, and the layer was put at the interface by hand. The potentials have no explicit long-range electrostatics. PET-MAD's energies favour large dipoles more than r²SCAN's do, so it probably exaggerates differences between layers. The slab's free faces can set its gap. The melt's height is fixed by an assumed volume for each oxide, which the added thickness mostly repeats.", "note": "This is one small glass. Its step scatters from glass to glass by 0.6 to 1.2 V, depending on the layer, so only the mean of many is a prediction. A state's shares are as the DFT code divides it among the atoms, and another division would give other shares.", "zero_of_the_shifts": "The blank only adds HfO₂ to HfO₂, which should shift nothing, yet its vacuum step lies 0.26 ± 0.05 V from that of the stack with no layer, for an unknown cause. So the zero of these shifts is unsure by about that much, and those from the blank were mostly more negative than the measured ones.", "threshold_shift_of_all_cells_V": {"mean": 0.006, "standard_error": 0.062, "cells": 125, "mean_from_the_stack_with_no_layer": 0.278}, "r2SCAN": {"vacuum_step_hafnia_less_silica_eV": -2.693, "slab_gap_eV": 3.686, "highest_filled_state_shares": {"O": 0.95, "Si": 0.02, "Hf": 0.01, "Zr": 0.01, "Ga": 0.02}, "lowest_empty_state_shares": {"O": 0.39, "Si": 0.0, "Hf": 0.61, "Zr": 0.0, "Ga": 0.0}, "threshold_shift_V": 1.959, "largest_force_left_eV_per_angstrom": 0.115, "dopants": {"Ga": {"effective_coordination_number": 3.88, "oxygen_bond_angstrom": 1.841, "share_of_its_oxygens_on_Si": 0.38, "share_of_its_oxygens_on_Hf": 0.62}, "Zr": {"effective_coordination_number": 5.82, "oxygen_bond_angstrom": 2.129, "share_of_its_oxygens_on_Si": 0.08, "share_of_its_oxygens_on_Hf": 0.88}}, "Si_O_Si_bridges": 43, "oxygens_on_one_Si": 10, "O_O_bonds": 0}, "structure_from_the_learned_potentials": {"cell_angstrom": [10.5, 10.5, 29.0], "elements": "O O Si O O O O O O O Si O O O Si Si O O Si Si O O Si Si O O Si O Si Si O Si Si Si Si Si O Si Si O Si O Si O O O O O Si O O O O O O Si O O O O O O O Si O O Si O O O O O O Hf Hf Hf O O O Hf O O O O O Hf O O O Hf Hf Hf O O O Hf O O O O O Hf O O O O O O O Hf O O O O Hf O Hf O O Hf Hf O O O Hf O O O O O Hf O Hf Hf Hf Hf O Hf O O O Hf O Hf Zr O Ga O Ga O O O O O Ga Zr O Zr O O Ga O O O O Zr", "tags": "1010001011010010111101101000001110001111111110101111000010000010000101112211222121112211111212222121121221212212111112122111222222211112111222211111111111111111111111", "positions_angstrom": [[8.269, 8.846, 9.984], [10.096, 2.97, 6.094], [0.476, 9.873, 11.146], [10.276, 7.886, 8.217], [8.275, 9.634, 7.574], [0.673, 5.413, 7.336], [8.275, 4.864, 10.424], [6.567, 9.819, 5.429], [1.168, 6.229, 9.743], [1.534, 0.32, 11.831], [7.968, 6.648, 6.443], [4.263, 5.298, 15.593], [10.433, 0.871, 7.639], [6.603, 4.826, 8.435], [6.378, 8.206, 13.107], [10.237, 1.318, 6.084], [1.656, 4.741, 15.149], [9.925, 3.998, 13.63], [7.249, 2.121, 11.376], [2.178, 5.513, 10.783], [8.426, 7.992, 5.587], [3.506, 1.947, 11.154], [3.05, 4.251, 15.799], [3.906, 7.888, 7.993], [3.369, 6.5, 11.211], [9.047, 0.356, 5.46], [1.273, 0.52, 8.47], [5.052, 3.951, 6.614], [8.095, 9.594, 5.961], [8.754, 8.41, 8.526], [6.224, 3.335, 10.824], [4.728, 7.223, 10.765], [3.144, 2.647, 9.743], [2.573, 0.771, 5.93], [4.541, 2.48, 7.064], [5.128, 10.182, 6.094], [5.012, 9.4, 18.07], [0.591, 3.838, 12.516], [8.064, 9.819, 11.273], [7.791, 8.76, 12.487], [6.678, 4.756, 10.069], [5.282, 8.188, 11.923], [2.532, 1.44, 12.348], [2.807, 4.205, 10.024], [1.441, 5.192, 12.196], [2.347, 10.496, 7.365], [5.96, 9.285, 14.225], [4.578, 6.407, 7.844], [9.257, 3.605, 10.055], [0.021, 3.509, 11.032], [5.841, 6.046, 10.565], [8.441, 2.243, 10.282], [7.896, 7.128, 8.012], [5.435, 1.147, 6.776], [3.135, 2.264, 6.268], [9.962, 4.317, 7.056], [0.481, 8.351, 11.674], [4.354, 2.448, 8.671], [2.32, 7.533, 7.754], [6.473, 6.124, 6.086], [8.878, 5.3, 6.333], [1.109, 0.936, 5.249], [4.33, 8.227, 9.527], [0.96, 6.769, 8.23], [9.624, 3.639, 8.503], [4.681, 8.892, 6.979], [5.628, 5.337, 7.237], [1.839, 1.878, 9.147], [3.78, 10.468, 5.17], [9.514, 10.499, 11.497], [1.637, 2.667, 12.942], [0.867, 9.917, 9.565], [5.796, 5.734, 21.819], [7.05, 2.232, 23.401], [6.189, 5.849, 15.497], [5.923, 2.363, 19.644], [8.519, 5.736, 22.006], [5.796, 2.233, 21.818], [5.758, 0.483, 23.775], [6.16, 9.475, 16.122], [5.757, 7.489, 23.775], [10.338, 9.606, 17.901], [3.775, 2.815, 15.332], [2.66, 3.899, 17.32], [0.503, 3.985, 23.767], [9.635, 7.485, 22.294], [7.882, 6.066, 18.951], [5.655, 7.535, 16.552], [2.5, 8.957, 18.732], [1.204, 8.931, 16.33], [5.732, 2.351, 16.303], [7.052, 9.231, 23.401], [4.577, 2.098, 18.1], [3.271, 2.235, 22.015], [5.799, 9.23, 21.817], [9.633, 3.984, 22.293], [0.504, 0.484, 23.768], [2.502, 6.233, 19.0], [8.52, 9.234, 22.007], [1.86, 0.838, 19.386], [10.346, 7.522, 19.871], [4.383, 7.487, 22.305], [10.252, 5.209, 17.877], [8.2, 7.483, 23.824], [2.945, 3.985, 23.827], [5.128, 7.53, 20.038], [5.757, 3.987, 23.776], [4.712, 0.49, 16.092], [8.198, 3.985, 23.819], [1.795, 9.233, 23.4], [9.802, 4.026, 20.134], [0.503, 7.484, 23.768], [8.096, 9.055, 16.605], [7.169, 0.884, 16.579], [6.142, 5.604, 19.766], [7.127, 0.743, 19.436], [0.692, 5.605, 19.614], [0.546, 5.729, 21.811], [6.729, 3.26, 17.763], [1.797, 5.732, 23.399], [7.052, 5.735, 23.4], [4.645, 0.465, 20.173], [7.22, 3.861, 20.028], [7.861, 8.862, 19.057], [9.634, 0.485, 22.295], [3.268, 9.237, 22.015], [2.944, 0.485, 23.83], [3.269, 5.736, 22.013], [0.543, 2.232, 21.813], [8.2, 0.483, 23.822], [4.384, 0.485, 22.306], [4.907, 5.577, 18.207], [8.81, 7.457, 17.689], [0.47, 2.27, 19.715], [6.095, 9.398, 19.797], [4.385, 3.987, 22.304], [0.028, 7.309, 16.615], [8.573, 4.053, 18.217], [4.604, 3.992, 20.187], [0.545, 9.23, 21.813], [8.516, 2.234, 22.006], [1.797, 2.234, 23.399], [2.943, 7.485, 23.828], [0.778, 9.404, 19.687], [10.287, 5.355, 15.56], [2.139, 0.362, 16.549], [3.337, 4.483, 18.864], [3.402, 0.732, 13.481], [0.051, 7.998, 13.362], [9.848, 6.569, 14.074], [9.906, 0.42, 20.184], [8.047, 6.06, 16.413], [7.661, 2.352, 12.922], [0.684, 9.221, 14.511], [3.171, 1.045, 15.185], [8.548, 0.231, 18.048], [2.867, 7.894, 16.329], [3.925, 7.44, 17.906], [6.584, 3.786, 15.059], [6.922, 0.496, 11.222], [8.297, 3.323, 14.322], [9.092, 3.679, 16.018], [6.51, 6.745, 13.801], [1.802, 3.816, 19.8], [9.491, 2.151, 18.278], [3.478, 0.371, 18.212]]}, "structure_after_r2SCAN": {"cell_angstrom": [10.5, 10.5, 29.0], "elements": "O O Si O O O O O O O Si O O O Si Si O O Si Si O O Si Si O O Si O Si Si O Si Si Si Si Si O Si Si O Si O Si O O O O O Si O O O O O O Si O O O O O O O Si O O Si O O O O O O Hf Hf Hf O O O Hf O O O O O Hf O O O Hf Hf Hf O O O Hf O O O O O Hf O O O O O O O Hf O O O O Hf O Hf O O Hf Hf O O O Hf O O O O O Hf O Hf Hf Hf Hf O Hf O O O Hf O Hf Zr O Ga O Ga O O O O O Ga Zr O Zr O O Ga O O O O Zr", "tags": "1010001011010010111101101000001110001111111110101111000010000010000101112211222121112211111212222121121221212212111112122111222222211112111222211111111111111111111111", "positions_angstrom": [[8.309, 8.909, 9.982], [10.096, 2.97, 6.094], [0.55, 9.9, 11.144], [10.276, 7.886, 8.217], [8.275, 9.634, 7.574], [0.673, 5.413, 7.336], [8.311, 4.937, 10.402], [6.567, 9.819, 5.429], [1.18, 6.25, 9.755], [1.651, 0.296, 11.84], [7.968, 6.648, 6.443], [4.386, 5.534, 15.654], [10.433, 0.871, 7.639], [6.603, 4.826, 8.435], [6.438, 8.338, 13.088], [10.237, 1.318, 6.084], [1.783, 4.939, 15.173], [10.017, 4.138, 13.649], [7.298, 2.211, 11.435], [2.232, 5.544, 10.76], [8.426, 7.992, 5.587], [3.517, 2.023, 11.158], [3.179, 4.478, 15.832], [3.906, 7.888, 7.993], [3.424, 6.532, 11.185], [9.047, 0.356, 5.46], [1.273, 0.52, 8.47], [5.052, 3.951, 6.614], [8.095, 9.594, 5.961], [8.754, 8.41, 8.526], [6.271, 3.411, 10.863], [4.776, 7.282, 10.758], [3.141, 2.669, 9.726], [2.573, 0.771, 5.93], [4.541, 2.48, 7.064], [5.128, 10.182, 6.094], [5.193, 9.662, 18.074], [0.648, 3.902, 12.51], [8.14, 9.9, 11.264], [7.867, 8.84, 12.478], [6.71, 4.813, 10.066], [5.324, 8.259, 11.924], [2.569, 1.485, 12.351], [2.827, 4.238, 9.978], [1.556, 5.21, 12.202], [2.347, 10.496, 7.365], [6.059, 9.444, 14.205], [4.578, 6.407, 7.844], [9.289, 3.673, 10.059], [0.059, 3.607, 11.031], [5.905, 6.124, 10.562], [8.494, 2.314, 10.349], [7.896, 7.128, 8.012], [5.435, 1.147, 6.776], [3.135, 2.264, 6.268], [9.962, 4.317, 7.056], [0.54, 8.386, 11.691], [4.354, 2.448, 8.671], [2.32, 7.533, 7.754], [6.473, 6.124, 6.086], [8.878, 5.3, 6.333], [1.109, 0.936, 5.249], [4.359, 8.262, 9.514], [0.96, 6.769, 8.23], [9.624, 3.639, 8.503], [4.681, 8.892, 6.979], [5.628, 5.337, 7.237], [1.833, 1.879, 9.161], [3.78, 10.468, 5.17], [9.601, 10.555, 11.496], [1.61, 2.667, 12.952], [0.904, 9.91, 9.564], [6.036, 6.008, 21.842], [7.291, 2.506, 23.423], [6.311, 6.068, 15.537], [6.092, 2.62, 19.651], [8.759, 6.01, 22.028], [6.037, 2.507, 21.841], [5.999, 0.757, 23.798], [6.292, 9.718, 16.086], [5.997, 7.763, 23.797], [10.502, 9.862, 17.904], [3.902, 3.051, 15.336], [2.814, 4.118, 17.357], [0.744, 4.259, 23.789], [9.875, 7.758, 22.316], [8.05, 6.339, 18.966], [5.801, 7.788, 16.565], [2.692, 9.216, 18.782], [1.331, 9.167, 16.31], [5.869, 2.596, 16.32], [7.293, 9.505, 23.423], [4.736, 2.333, 18.12], [3.511, 2.509, 22.037], [6.039, 9.504, 21.839], [9.874, 4.258, 22.315], [0.745, 0.758, 23.79], [2.665, 6.486, 18.986], [8.761, 9.508, 22.029], [2.033, 1.109, 19.371], [10.542, 7.789, 19.925], [4.623, 7.761, 22.327], [10.408, 5.437, 17.893], [8.44, 7.757, 23.846], [3.186, 4.259, 23.849], [5.318, 7.797, 20.069], [5.998, 4.261, 23.798], [4.845, 0.731, 16.091], [8.438, 4.258, 23.841], [2.036, 9.507, 23.423], [9.994, 4.289, 20.165], [0.744, 7.758, 23.79], [8.236, 9.311, 16.585], [7.309, 1.136, 16.555], [6.323, 5.875, 19.778], [7.303, 1.01, 19.415], [0.858, 5.866, 19.616], [0.787, 6.002, 21.833], [6.872, 3.506, 17.782], [2.037, 6.006, 23.422], [7.292, 6.008, 23.422], [4.847, 0.73, 20.198], [7.4, 4.121, 20.029], [8.033, 9.141, 19.047], [9.874, 0.759, 22.317], [3.509, 9.511, 22.037], [3.185, 0.759, 23.852], [3.51, 6.01, 22.036], [0.784, 2.506, 21.835], [8.44, 0.757, 23.844], [4.625, 0.759, 22.328], [5.083, 5.839, 18.225], [8.939, 7.711, 17.666], [0.656, 2.534, 19.73], [6.266, 9.672, 19.796], [4.625, 4.261, 22.326], [0.174, 7.537, 16.641], [8.729, 4.282, 18.233], [4.792, 4.259, 20.208], [0.786, 9.504, 21.835], [8.757, 2.508, 22.029], [2.038, 2.508, 23.421], [3.183, 7.759, 23.85], [0.952, 9.673, 19.69], [10.413, 5.536, 15.591], [2.282, 0.586, 16.559], [3.513, 4.738, 18.88], [3.48, 0.867, 13.506], [0.114, 8.144, 13.386], [9.927, 6.731, 14.13], [10.115, 0.695, 20.224], [8.181, 6.295, 16.434], [7.713, 2.489, 12.981], [0.755, 9.393, 14.51], [3.297, 1.292, 15.185], [8.695, 0.484, 18.014], [3.015, 8.164, 16.345], [4.08, 7.703, 17.905], [6.707, 4.013, 15.083], [7.0, 0.58, 11.289], [8.392, 3.516, 14.331], [9.196, 3.898, 16.047], [6.594, 6.9, 13.824], [1.985, 4.088, 19.835], [9.666, 2.4, 18.3], [3.633, 0.614, 18.197]]}, "run_times": ["melt and quench of 2 cells with the learned potential PET-MAD, 64 runs (166 atoms): 2,154 to 4,766 s each on 4 vCPUs (AMD EPYC, Intel Xeon).", "r²SCAN relaxation, 128 runs (166 atoms): 99 to 749 s each on 16 vCPUs (AMD EPYC, Intel Xeon).", "HSE06 single point, 4 runs (166 atoms): 464 to 892 s each on 16 vCPUs (AMD EPYC, Intel Xeon)."]}